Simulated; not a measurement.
{"formula": "La6Ge2Se3S", "space_group": "C2/m", "property": "band gap", "method": {"name": "HSE06, without phonons or spin–orbit coupling", "program": "dft", "known_error": "In our tests HSE06 closed several narrow gaps, of up to 0.3 eV, and an optical one of 0.75 eV. A zero can also be false where the real crystal has a lower symmetry."}, "notes": ["The calculation keeps the crystal's symmetry, so it could miss a gap that needs orbitals or charges to order, or atoms to pair."], "structure": {"cell": {"a": 18.891, "b": 4.332, "c": 8.658, "beta": 103.66}, "sites": [["La", "4i", 0.1644, 0, 0.5885], ["La", "4i", 0.1688, 0, 0.0779], ["La", "4i", 0.4973, 0, 0.2552], ["Ge", "4i", 0.3358, 0, 0.1714], ["Se", "2a", 0, 0, 0], ["Se", "4i", 0.3338, 0, 0.6661], ["S", "2c", 0, 0, 0.5]], "relaxed_in": "r²SCAN+rVV10", "starting_structure": "a calculated one from the Alexandria database"}, "values": {"band_gap_eV": 0.0}, "ground_state": {"method": "r²SCAN+rVV10", "program": "dft", "energy_above_hull_meV_per_atom": 18, "band_gap_eV": 0.0, "magnetic_order": "none"}, "run_times": {"this_property": ["HSE06 single point with band energies (12 atoms, 80 k-points, bands at 12 k-points): 40 s on 32 vCPUs (AMD EPYC)."]}}